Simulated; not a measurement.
{"formula": "Rb3PaPo4", "space_group": "Cmmm", "property": "Bader charges", "method": {"name": "r²SCAN+rVV10, with Bader's analysis of the density", "program": "our DFT code", "known_error": "In our tests on over 100 crystals, our DFT code's and VASP's mean charges of an element differed by 0.01 e in the median, and by about 0.3 e at most, in perchlorates, where our DFT code's match a calculation with all the electrons."}, "notes": ["Sites are numbered by element in the order of the structure's list, and are given only where an element's atoms differ by 0.05 e or more.", "A Bader charge is not an oxidation state: in a salt it's usually smaller, and in an alloy it also counts how the atoms share the space.", "Our own script averages the atoms' charges, and gives any maximum of the density on a bond between two like atoms of a non-metal or metalloid to those atoms.", "The values leave out spin–orbit coupling.", "The remaining notes are on the crystal's structure and ground state.", "Nearly all the compounds of Po from which the hull is built are copies of like elements' compounds, so a missing competing phase is likelier than usual.", "Few compounds of Pa have been made, so a missing competing phase is likelier than usual.", "The ground state's two gaps alone don't show whether spin–orbit coupling has inverted the bands.", "Without spin–orbit coupling, the gap in r²SCAN+rVV10 of a compound of Pb, Bi or Po can be far wider than the real one, as it is in PbTe and Bi₂Te₃.", "With spin–orbit coupling a gap in r²SCAN+rVV10 is usually too narrow, unless the bands are inverted, so it needn't be nearer the real one than the gap without."], "values": {"mean_charges_e": {"Rb": 0.76, "Pa": 1.81, "Po": -1.02}, "charges_of_unlike_sites_e": {"Rb1": 0.81, "Rb2": 0.74}, "mean_basin_volumes_Å3": {"Rb": 31.2, "Pa": 24.4, "Po": 58.9}}, "structure": {"cell": {"a": 10.49, "b": 14.225, "c": 4.774}, "sites": [["Rb", "2a", 0, 0, 0], ["Rb", "4f", 0.25, 0.25, 0.5], ["Pa", "2b", 0.5, 0, 0], ["Po", "4h", 0.2993, 0, 0.5], ["Po", "4i", 0, 0.2885, 0]], "relaxed_in": "r²SCAN+rVV10", "starting_structure": "a guess, made by putting other elements into another crystal's structure, with its cell estimated from like compounds, by learned potentials and a fit to DFT's volumes"}, "ground_state": {"method": "r²SCAN+rVV10", "program": "our DFT code", "energy_above_hull_meV_per_atom": 33, "magnetic_order": "none"}, "run_times": {"this_property": ["Our DFT code, r²SCAN+rVV10 single point with Bader charges (8 atoms, 120 k-points): 48 s on 4 vCPUs (Intel Xeon)."]}}